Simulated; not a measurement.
{"material": "amorphous SiO₂/largely crystalline HfO₂ with an oxide layer of Mg, at 3.6×10¹⁴ cations/cm²", "family": "thinner and thicker dipole layers between amorphous silica and largely crystalline hafnia", "design": {"dopant": "Mg", "codopant": null, "share": 50, "cations": 4}, "added_cations_1e14_per_cm2": {"Mg": 3.63}, "method": "Learned potentials made this structure. NEP89 quenched the two films, and PET-MAD relaxed them, and then, with every mass set to 25 u, melted the middle of the stack at 5000 K, held it at 3200 K for 4.5 ps, cooled it to 1400 K in 9 ps and then to 100 K, and relaxed it. r²SCAN at 500 eV (PAW, Γ point, dipole correction) then relaxed it for up to 12 steps, towards 0.12 eV/Å. Atoms tagged 0 stayed where the potentials put them, and those tagged 2 moved as one body. The undoped stacks' and crystalline oxides' values were calculated beforehand in the DFT code, with the same PAW files. A threshold shift is the vacuum step of a blank, which is the same stack with a layer of HfO₂, less this stack's. The blank's layer has as many cations as this one. What HSE06 adds to the blank is taken from a blank with eight. No cell was tested for whether bonds still join the silica to the hafnia.", "check_against_measurements": "At this dose the method failed its check. With La, Al and Y, mean shifts from the blank were 0.165 V off, where predicting no shift gives 0.166, though the three came out in the measured order. From the stack with no layer, which wasn't the check's zero, they were 0.05 V off. The measured values were interpolated or scaled from other doses, and the other elements and quantities are unchecked at this one. Measured with Mg alone, in other stacks: −0.2 V (Ritzenthaler et al., ICICDT 2015) and −0.5 V (Sato et al., VLSI Symposium 2008), both at unknown doses.", "limits": "There is no silicon channel, gate metal or fixed charge, and the layer was put at the interface by hand. The potentials have no explicit long-range electrostatics. PET-MAD's energies favour large dipoles more than r²SCAN's do, so it probably exaggerates differences between layers. The slab's free faces can set its gap. The melt's height is fixed by an assumed volume for each oxide, which the added thickness mostly repeats.", "note": "This is one small glass. Its step scatters from glass to glass by 0.6 to 1.2 V, depending on the layer, so only the mean of many is a prediction. A state's shares are as the DFT code divides it among the atoms, and another division would give other shares.", "zero_of_the_shifts": "The blank only adds HfO₂ to HfO₂, which should shift nothing, yet its vacuum step lies 0.21 ± 0.05 V from that of the stack with no layer, for an unknown cause. So the zero of these shifts is unsure by about that much, and those from the blank were mostly more negative than the measured ones.", "threshold_shift_of_all_cells_V": {"mean": -0.235, "standard_error": 0.078, "cells": 127, "mean_from_the_stack_with_no_layer": -0.021}, "r2SCAN": {"vacuum_step_hafnia_less_silica_eV": -0.092, "slab_gap_eV": 3.652, "highest_filled_state_shares": {"O": 0.96, "Si": 0.0, "Hf": 0.04, "Mg": 0.0}, "lowest_empty_state_shares": {"O": 0.41, "Si": 0.01, "Hf": 0.57, "Mg": 0.01}, "threshold_shift_V": -1.28, "largest_force_left_eV_per_angstrom": 0.103, "dopants": {"Mg": {"effective_coordination_number": 4.01, "oxygen_bond_angstrom": 2.044, "share_of_its_oxygens_on_Si": 0.75, "share_of_its_oxygens_on_Hf": 0.5}}, "Si_O_Si_bridges": 40, "oxygens_on_one_Si": 16, "O_O_bonds": 0}, "structure_from_the_learned_potentials": {"cell_angstrom": [10.5, 10.5, 27.0], "elements": "O O O O O O O O O Si O O Si Si O Si Si Si O O O O O O O Si O O O O O Si O O O O O O O O O O Si Si Si O Si O O O Si O O O Si Si O O Si Si Si O Si O Si Si O O Si O Si Si O Hf O O O O O O O Hf Hf O O O Hf Hf O Hf O O O Hf Hf O Hf O O O Hf O O O O O O Hf O O O O Hf O O Hf O Hf Hf O O O O Hf O Hf O O O O O Hf O Hf Hf O Hf Hf O Hf O Hf O O Mg O O Mg O Mg O Mg", "tags": "10010001001010111010110111011000110111100011001000000010111011111011000022212112122111212112221111111212121121222111112212211211122222122122212211111111", "positions_angstrom": [[0.602, 2.247, 9.84], [7.977, 2.748, 6.749], [0.426, 9.484, 7.332], [2.482, 9.023, 16.133], [2.584, 2.646, 5.622], [4.185, 0.449, 6.083], [9.515, 9.741, 5.145], [1.542, 5.586, 9.677], [2.039, 4.202, 7.648], [7.746, 1.691, 7.945], [2.186, 0.027, 10.112], [6.371, 1.012, 7.488], [1.976, 1.499, 9.359], [0.568, 9.525, 5.705], [3.686, 7.576, 14.3], [5.494, 5.756, 9.3], [4.437, 5.145, 12.013], [9.56, 9.828, 8.119], [7.066, 9.948, 9.776], [1.297, 8.131, 5.208], [8.558, 5.635, 10.182], [3.18, 2.394, 10.038], [8.597, 4.931, 5.508], [10.04, 4.473, 11.921], [7.496, 2.117, 9.489], [3.184, 2.449, 11.675], [0.085, 3.268, 6.12], [8.357, 8.361, 14.476], [5.983, 7.349, 9.348], [8.351, 9.051, 7.364], [9.152, 0.88, 7.949], [5.559, 10.349, 6.741], [5.156, 5.337, 13.45], [7.475, 3.839, 12.164], [2.138, 6.81, 7.383], [3.732, 0.983, 12.188], [9.803, 9.476, 9.667], [6.154, 1.126, 11.587], [4.363, 3.497, 12.109], [9.245, 4.48, 8.092], [2.243, 1.184, 7.774], [7.773, 6.522, 7.459], [8.457, 5.014, 11.759], [5.01, 0.015, 11.94], [9.147, 3.828, 6.583], [1.614, 5.299, 5.325], [3.703, 2.045, 15.675], [8.038, 7.598, 5.122], [1.598, 0.23, 5.372], [6.657, 4.666, 8.718], [1.607, 3.85, 6.13], [4.051, 5.562, 8.642], [10.165, 6.702, 6.488], [6.602, 9.758, 5.601], [7.327, 0.899, 10.528], [1.216, 6.734, 6.048], [0.437, 0.015, 11.938], [1.41, 8.161, 11.186], [5.763, 8.961, 9.443], [2.69, 1.112, 6.205], [9.031, 7.588, 13.272], [3.094, 5.964, 11.872], [9.607, 9.867, 11.215], [4.818, 9.42, 10.725], [1.798, 9.691, 11.436], [8.066, 5.465, 8.639], [5.483, 5.454, 10.87], [8.723, 0.75, 11.349], [8.619, 6.443, 6.086], [5.19, 9.317, 7.973], [2.451, 5.576, 8.396], [8.099, 9.102, 5.752], [5.514, 3.822, 20.061], [4.045, 7.323, 21.448], [2.749, 2.076, 21.823], [0.634, 3.677, 16.001], [5.191, 9.072, 21.874], [6.185, 6.827, 15.822], [0.105, 6.963, 13.436], [8.044, 3.824, 19.871], [10.007, 2.751, 13.857], [6.631, 5.572, 20.351], [1.38, 2.076, 20.348], [3.388, 3.624, 16.081], [6.284, 4.181, 15.41], [6.601, 9.085, 18.177], [1.381, 9.074, 20.346], [4.112, 5.791, 15.092], [10.442, 2.072, 21.875], [5.113, 10.466, 17.93], [9.027, 8.637, 12.005], [2.75, 9.077, 21.82], [2.748, 5.579, 21.822], [4.044, 0.323, 21.451], [1.912, 3.87, 17.51], [3.922, 6.335, 17.045], [6.686, 2.326, 16.261], [5.333, 9.952, 15.937], [2.687, 0.971, 15.008], [7.867, 1.101, 15.277], [5.694, 7.35, 17.685], [2.794, 7.324, 19.863], [3.695, 1.289, 17.17], [5.189, 5.572, 21.873], [4.09, 8.714, 18.167], [7.999, 5.576, 21.827], [1.351, 2.088, 18.147], [9.694, 2.145, 15.664], [0.264, 3.825, 20.061], [2.612, 9.365, 12.865], [0.265, 7.325, 20.06], [10.443, 9.074, 21.874], [9.295, 7.324, 21.453], [8.352, 3.352, 16.689], [2.144, 5.536, 14.413], [7.621, 5.366, 16.225], [1.496, 5.728, 18.111], [3.733, 9.626, 14.641], [4.043, 3.822, 21.451], [8.045, 0.324, 19.869], [1.221, 9.112, 18.262], [8.001, 2.076, 21.828], [8.046, 7.323, 19.869], [0.247, 4.717, 14.088], [9.276, 5.433, 15.15], [6.632, 2.075, 20.353], [6.247, 1.694, 18.043], [5.1, 2.08, 14.861], [6.807, 5.731, 18.099], [2.794, 0.325, 19.865], [5.516, 0.325, 20.061], [9.297, 0.323, 21.452], [0.266, 0.324, 20.057], [1.38, 5.576, 20.347], [2.444, 7.586, 17.775], [5.191, 2.073, 21.878], [6.632, 9.074, 20.351], [1.698, 0.226, 17.173], [5.518, 7.323, 20.06], [9.294, 3.824, 21.455], [8.0, 9.077, 21.826], [2.065, 7.269, 12.894], [2.792, 3.825, 19.867], [10.442, 5.575, 21.876], [7.027, 9.735, 14.746], [5.421, 9.812, 13.338], [8.199, 6.307, 12.707], [6.039, 3.476, 13.392], [0.097, 0.51, 16.19], [0.263, 4.26, 9.927], [1.829, 2.852, 12.377], [0.046, 2.168, 11.988]]}, "structure_after_r2SCAN": {"cell_angstrom": [10.5, 10.5, 27.0], "elements": "O O O O O O O O O Si O O Si Si O Si Si Si O O O O O O O Si O O O O O Si O O O O O O O O O O Si Si Si O Si O O O Si O O O Si Si O O Si Si Si O Si O Si Si O O Si O Si Si O Hf O O O O O O O Hf Hf O O O Hf Hf O Hf O O O Hf Hf O Hf O O O Hf O O O O O O Hf O O O O Hf O O Hf O Hf Hf O O O O Hf O Hf O O O O O Hf O Hf Hf O Hf Hf O Hf O Hf O O Mg O O Mg O Mg O Mg", "tags": "10010001001010111010110111011000110111100011001000000010111011111011000022212112122111212112221111111212121121222111112212211211122222122122212211111111", "positions_angstrom": [[0.602, 2.12, 9.848], [7.977, 2.748, 6.749], [0.426, 9.484, 7.332], [2.425, 8.704, 16.04], [2.584, 2.646, 5.622], [4.185, 0.449, 6.083], [9.515, 9.741, 5.145], [1.528, 5.551, 9.664], [2.039, 4.202, 7.648], [7.746, 1.691, 7.945], [2.16, -0.133, 10.064], [6.371, 1.012, 7.488], [1.967, 1.365, 9.366], [0.568, 9.525, 5.705], [3.639, 7.289, 14.206], [5.496, 5.735, 9.3], [4.46, 4.96, 11.964], [9.56, 9.828, 8.119], [7.078, 9.894, 9.757], [1.297, 8.131, 5.208], [8.548, 5.607, 10.182], [3.183, 2.231, 10.033], [8.597, 4.931, 5.508], [10.036, 4.318, 11.87], [7.498, 2.055, 9.509], [3.198, 2.28, 11.667], [0.085, 3.268, 6.12], [8.372, 8.161, 14.463], [6.005, 7.315, 9.326], [8.351, 9.051, 7.364], [9.152, 0.88, 7.949], [5.559, 10.349, 6.741], [5.165, 5.104, 13.404], [7.479, 3.675, 12.04], [2.138, 6.81, 7.383], [3.74, 0.822, 12.178], [9.785, 9.399, 9.645], [6.185, 0.995, 11.635], [4.418, 3.31, 12.007], [9.245, 4.48, 8.092], [2.243, 1.184, 7.774], [7.773, 6.522, 7.459], [8.458, 4.877, 11.71], [5.027, -0.129, 11.947], [9.147, 3.828, 6.583], [1.614, 5.299, 5.325], [3.635, 1.707, 15.588], [8.038, 7.598, 5.122], [1.598, 0.23, 5.372], [6.657, 4.666, 8.718], [1.607, 3.85, 6.13], [4.051, 5.562, 8.642], [10.165, 6.702, 6.488], [6.602, 9.758, 5.601], [7.345, 0.823, 10.542], [1.216, 6.734, 6.048], [0.453, -0.18, 11.92], [1.371, 7.968, 11.116], [5.778, 8.92, 9.424], [2.69, 1.112, 6.205], [9.036, 7.406, 13.249], [3.078, 5.712, 11.819], [9.599, 9.711, 11.213], [4.82, 9.339, 10.687], [1.793, 9.489, 11.375], [8.066, 5.465, 8.639], [5.495, 5.408, 10.859], [8.745, 0.622, 11.348], [8.619, 6.443, 6.086], [5.19, 9.317, 7.973], [2.451, 5.576, 8.396], [8.099, 9.102, 5.752], [5.401, 3.431, 19.946], [3.931, 6.932, 21.334], [2.636, 1.685, 21.709], [0.584, 3.367, 15.918], [5.078, 8.681, 21.759], [6.133, 6.502, 15.751], [0.094, 6.782, 13.414], [7.93, 3.433, 19.756], [9.944, 2.501, 13.779], [6.518, 5.181, 20.237], [1.267, 1.684, 20.234], [3.316, 3.282, 15.992], [6.254, 3.858, 15.307], [6.486, 8.724, 18.082], [1.268, 8.683, 20.232], [4.057, 5.491, 15.014], [10.329, 1.681, 21.76], [4.999, 10.117, 17.859], [9.013, 8.468, 11.977], [2.636, 8.686, 21.706], [2.634, 5.187, 21.708], [3.931, -0.069, 21.336], [1.863, 3.495, 17.443], [3.842, 5.994, 16.945], [6.634, 2.013, 16.193], [5.275, 9.61, 15.875], [2.626, 0.65, 14.887], [7.814, 0.815, 15.191], [5.594, 6.995, 17.607], [2.681, 6.933, 19.749], [3.58, 0.942, 17.082], [5.076, 5.181, 21.759], [3.977, 8.359, 18.084], [7.885, 5.184, 21.713], [1.233, 1.718, 18.039], [9.643, 1.846, 15.576], [0.151, 3.434, 19.947], [2.652, 9.124, 12.755], [0.152, 6.934, 19.946], [10.329, 8.683, 21.759], [9.182, 6.933, 21.339], [8.299, 3.041, 16.617], [2.104, 5.257, 14.335], [7.566, 5.042, 16.162], [1.422, 5.348, 18.006], [3.703, 9.32, 14.584], [3.93, 3.43, 21.337], [7.931, -0.067, 19.755], [1.101, 8.728, 18.138], [7.887, 1.685, 21.714], [7.932, 6.932, 19.755], [0.214, 4.453, 14.071], [9.245, 5.169, 15.116], [6.518, 1.683, 20.239], [6.145, 1.342, 17.948], [5.051, 1.744, 14.808], [6.69, 5.351, 18.006], [2.681, -0.067, 19.75], [5.403, -0.067, 19.947], [9.184, -0.068, 21.338], [0.152, -0.067, 19.943], [1.266, 5.184, 20.233], [2.339, 7.231, 17.665], [5.078, 1.682, 21.764], [6.519, 8.682, 20.236], [1.579, -0.14, 17.078], [5.405, 6.932, 19.946], [9.181, 3.432, 21.341], [7.887, 8.685, 21.712], [2.035, 7.03, 12.803], [2.678, 3.433, 19.753], [10.328, 5.183, 21.762], [6.987, 9.462, 14.729], [5.42, 9.591, 13.295], [8.192, 6.129, 12.701], [6.08, 3.232, 13.301], [0.025, 0.179, 16.038], [0.337, 4.151, 9.961], [1.84, 2.683, 12.363], [0.053, 1.98, 11.944]]}, "run_times": ["melt and quench of 2 cells with the learned potential PET-MAD, 64 runs (152 atoms): 2,771 to 5,399 s each on 4 vCPUs (AMD EPYC, Intel Xeon).", "r²SCAN relaxation, 128 runs (152 atoms): 72 to 537 s each on 16 vCPUs (AMD EPYC, Intel Xeon).", "HSE06 single point, 4 runs (152 atoms): 340 to 747 s each on 16 vCPUs (AMD EPYC, Intel Xeon)."]}